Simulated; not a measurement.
{"material": "amorphous Y₀.₆Al₀.₄O₁.₅ on GaN", "family": "amorphous insulators on GaN and silicon carbide", "design": {"channel": "GaN", "host": "Y", "guest": "Al", "share": 0.4, "nitrogen": 0}, "what": "one periodic stack of amorphous Y₀.₆Al₀.₄O₁.₅ and GaN(0001), with two interfaces", "formula": "Al18Ga120Y26H18N120O75", "method": "Quenched from the melt with the learned potential PET-MAD, and partly relaxed in r²SCAN with the channel's inner planes held. The barriers use this stack's line-up, HSE06 edges for the channel, and dielectric-dependent PBE0 edges for the vibrating glass. The channel is two mirrored halves, whose backs are capped with hydrogen and face each other across a gap.", "check_against_measurements": {"summary": "Barriers for holes were compared with 18 photoemission values from three groups, mostly of simple oxides on GaN. A change of insulator within one group's values was 0.63 eV off, against 1.03 eV for predicting no change, but among the metal oxides alone it was hardly better than predicting no change. Barriers for electrons failed the same check (1.6 eV off, no better than no change), and oxynitrides, the interface's own dipole and the other properties are unchecked.", "properties": {"barrier for holes": {"bar": "missed, with an error in a change of 0.63 eV, where 0.5 was allowed and predicting no change gives 1.03", "least_change_taken_as_resolved": "0.65 eV"}}, "failed": {"barrier for electrons": "an error in a change of 1.63 eV, against a bar of 0.50 and 1.60 for predicting no change"}}, "known_limit": "Against 12 measured cases on GaN and SiC, ten of this method's conduction edges were within about 0.8 eV, as often high as low. MgO's was about 3 eV too low, and that of an oxide of Al and Ti 1.5 eV too high. So a change in the barrier for electrons between insulators was no better than predicting none.", "caveats": ["By our own rule, a cell is partly crystallised if its cations' strongest Bragg peak is over half a perfect crystal's. Glassy ones have 0.15 to 0.4 of it, and some lie between.", "The hybrid's gaps of these glasses can miss those of real films by about 2 eV either way. Silica's is 9.9 eV against a measured 8.9 (Afanas'ev and Stesmans, 2000), and MgO's barriers on GaN are 2.3 eV for holes and 0.1 for electrons, against a measured 1.2 and 2.8 (Supardan and colleagues, 2019)."], "quench_ps": 13.8, "partly_crystallised": false, "strongest_bragg_peak_of_the_cations": 0.193, "barriers_ev": {"electrons": 1.644, "holes": 1.406}, "r2scan_gap_at_one_k_point_ev": 2.343, "largest_force_left_ev_angstrom": 0.043, "structure_from_learned_potential": {"lattice_angstrom": [[9.567, 5.524, 0.0], [-9.567, 5.524, 0.0], [0.0, 0.0, 45.529]], "sites_fractional": [["Ga", 0.9996, 0.5039, 0.6182], ["Ga", 0.1669, 0.8393, 0.6181], ["Ga", 0.9946, 0.9999, 0.6159], ["Ga", 0.1655, 0.3341, 0.616], ["Ga", 0.327, 0.6706, 0.6148], ["Ga", 0.3316, 0.1679, 0.6123], ["Ga", 0.4993, 0.5033, 0.6166], ["Ga", 0.6636, 0.835, 0.6155], ["Ga", 0.498, 0.0047, 0.6184], ["Ga", 0.6637, 0.3348, 0.6139], ["Ga", 0.8287, 0.6683, 0.6175], ["Ga", 0.8326, 0.1708, 0.6164], ["N", 0.16, 0.6705, 0.602], ["N", 0.3326, 0.0015, 0.6019], ["N", 0.1629, 0.1672, 0.6015], ["N", 0.3318, 0.5023, 0.6028], ["N", 0.4974, 0.8374, 0.6025], ["N", 0.4975, 0.3368, 0.6009], ["N", 0.6638, 0.6683, 0.6021], ["N", 0.8302, 0.0025, 0.602], ["N", 0.6643, 0.1671, 0.6021], ["N", 0.8327, 0.5027, 0.6028], ["N", 0.9973, 0.8348, 0.6029], ["N", 0.0007, 0.3377, 0.6028], ["Ga", 0.1651, 0.6671, 0.5594], ["Ga", 0.3333, 0.9989, 0.5592], ["Ga", 0.1654, 0.1666, 0.5587], ["Ga", 0.3335, 0.5003, 0.5595], ["Ga", 0.4999, 0.8344, 0.5596], ["Ga", 0.5002, 0.3344, 0.5584], ["Ga", 0.6667, 0.6668, 0.5593], ["Ga", 0.833, 0.0004, 0.5592], ["Ga", 0.6659, 0.1657, 0.5593], ["Ga", 0.8342, 0.5011, 0.5597], ["Ga", 1.0, 0.8333, 0.5599], ["Ga", 0.0, 0.3343, 0.5596], ["N", 0.0, 0.5, 0.5452], ["N", 0.1667, 0.8333, 0.5452], ["N", 0.0, 0.0, 0.5452], ["N", 0.1667, 0.3333, 0.5452], ["N", 0.3333, 0.6667, 0.5452], ["N", 0.3333, 0.1667, 0.5452], ["N", 0.5, 0.5, 0.5452], ["N", 0.6667, 0.8333, 0.5452], ["N", 0.5, 0.0, 0.5452], ["N", 0.6667, 0.3333, 0.5452], ["N", 0.8333, 0.6667, 0.5452], ["N", 0.8333, 0.1667, 0.5452], ["Ga", 0.0, 0.5, 0.5022], ["Ga", 0.1667, 0.8333, 0.5022], ["Ga", 0.0, 0.0, 0.5022], ["Ga", 0.1667, 0.3333, 0.5022], ["Ga", 0.3333, 0.6667, 0.5022], ["Ga", 0.3333, 0.1667, 0.5022], ["Ga", 0.5, 0.5, 0.5022], ["Ga", 0.6667, 0.8333, 0.5022], ["Ga", 0.5, 0.0, 0.5022], ["Ga", 0.6667, 0.3333, 0.5022], ["Ga", 0.8333, 0.6667, 0.5022], ["Ga", 0.8333, 0.1667, 0.5022], ["N", 0.1667, 0.6667, 0.4881], ["N", 0.3333, 1.0, 0.4881], ["N", 0.1667, 0.1667, 0.4881], ["N", 0.3333, 0.5, 0.4881], ["N", 0.5, 0.8333, 0.4881], ["N", 0.5, 0.3333, 0.4881], ["N", 0.6667, 0.6667, 0.4881], ["N", 0.8333, 1.0, 0.4881], ["N", 0.6667, 0.1667, 0.4881], ["N", 0.8333, 0.5, 0.4881], ["N", 0.0, 0.8333, 0.4881], ["N", 1.0, 0.3333, 0.4881], ["Ga", 0.1667, 0.6667, 0.4451], ["Ga", 0.3333, 1.0, 0.4451], ["Ga", 0.1667, 0.1667, 0.4451], ["Ga", 0.3333, 0.5, 0.4451], ["Ga", 0.5, 0.8333, 0.4451], ["Ga", 0.5, 0.3333, 0.4451], ["Ga", 0.6667, 0.6667, 0.4451], ["Ga", 0.8333, 1.0, 0.4451], ["Ga", 0.6667, 0.1667, 0.4451], ["Ga", 0.8333, 0.5, 0.4451], ["Ga", 0.0, 0.8333, 0.4451], ["Ga", 1.0, 0.3333, 0.4451], ["N", 0.0, 0.5, 0.4311], ["N", 0.1667, 0.8333, 0.4311], ["N", 0.0, 0.0, 0.4311], ["N", 0.1667, 0.3333, 0.4311], ["N", 0.3333, 0.6667, 0.4311], ["N", 0.3333, 0.1667, 0.4311], ["N", 0.5, 0.5, 0.4311], ["N", 0.6667, 0.8333, 0.4311], ["N", 0.5, 0.0, 0.4311], ["N", 0.6667, 0.3333, 0.4311], ["N", 0.8333, 0.6667, 0.4311], ["N", 0.8333, 0.1667, 0.4311], ["Ga", 0.0, 0.5, 0.3881], ["Ga", 0.1667, 0.8333, 0.3881], ["Ga", 0.0, 0.0, 0.3881], ["Ga", 0.1667, 0.3333, 0.3881], ["Ga", 0.3333, 0.6667, 0.3881], ["Ga", 0.3333, 0.1667, 0.3881], ["Ga", 0.5, 0.5, 0.3881], ["Ga", 0.6667, 0.8333, 0.3881], ["Ga", 0.5, 0.0, 0.3881], ["Ga", 0.6667, 0.3333, 0.3881], ["Ga", 0.8333, 0.6667, 0.3881], ["Ga", 0.8333, 0.1667, 0.3881], ["N", 0.1667, 0.6667, 0.374], ["N", 0.3333, 1.0, 0.374], ["N", 0.1667, 0.1667, 0.374], ["N", 0.3333, 0.5, 0.374], ["N", 0.5, 0.8333, 0.374], ["N", 0.5, 0.3333, 0.374], ["N", 0.6667, 0.6667, 0.374], ["N", 0.8333, 1.0, 0.374], ["N", 0.6667, 0.1667, 0.374], ["N", 0.8333, 0.5, 0.374], ["N", 0.0, 0.8333, 0.374], ["N", 1.0, 0.3333, 0.374], ["H", 0.3333, 1.0, 0.3516], ["H", 0.1667, 0.1667, 0.3516], ["H", 0.3333, 0.5, 0.3516], ["H", 0.5, 0.8333, 0.3516], ["H", 0.6667, 0.6667, 0.3516], ["H", 0.6667, 0.1667, 0.3516], ["H", 0.8333, 0.5, 0.3516], ["H", 0.0, 0.8333, 0.3516], ["H", 1.0, 0.3333, 0.3516], ["Ga", 0.006, 0.5061, 0.9972], ["Ga", 0.1708, 0.8403, 0.0021], ["Ga", 0.0038, 0.0049, 0.0045], ["Ga", 0.1712, 0.3367, 0.0018], ["Ga", 0.3388, 0.6718, 0.0021], ["Ga", 0.3366, 0.1691, 0.0003], ["Ga", 0.5056, 0.5067, 0.9996], ["Ga", 0.6709, 0.8439, 0.9978], ["Ga", 0.4989, 0.9986, 0.0007], ["Ga", 0.6721, 0.3357, 0.9987], ["Ga", 0.838, 0.6764, 0.9972], ["Ga", 0.8432, 0.1712, 0.0013], ["N", 0.1676, 0.6702, 0.0139], ["N", 0.3363, 0.004, 0.0154], ["N", 0.1743, 0.1727, 0.0158], ["N", 0.3382, 0.5035, 0.0144], ["N", 0.5038, 0.8368, 0.0149], ["N", 0.5058, 0.3383, 0.0131], ["N", 0.6709, 0.6741, 0.0129], ["N", 0.8354, 0.0035, 0.0156], ["N", 0.6712, 0.1678, 0.0131], ["N", 0.8386, 0.5065, 0.0114], ["N", 0.0034, 0.8359, 0.0148], ["N", 0.0054, 0.3425, 0.0141], ["Ga", 0.1661, 0.6663, 0.0569], ["Ga", 0.3339, 0.0006, 0.0577], ["Ga", 0.1685, 0.1679, 0.058], ["Ga", 0.3345, 0.5004, 0.0572], ["Ga", 0.5014, 0.8341, 0.0572], ["Ga", 0.501, 0.3342, 0.0564], ["Ga", 0.6677, 0.6682, 0.056], ["Ga", 0.8322, 0.9998, 0.0577], ["Ga", 0.6672, 0.1669, 0.0566], ["Ga", 0.8345, 0.5014, 0.0556], ["Ga", 0.9997, 0.8324, 0.0574], ["Ga", 0.0006, 0.3352, 0.0571], ["N", 0.0, 0.5, 0.0711], ["N", 0.1667, 0.8333, 0.0711], ["N", 0.0, 0.0, 0.0711], ["N", 0.1667, 0.3333, 0.0711], ["N", 0.3333, 0.6667, 0.0711], ["N", 0.3333, 0.1667, 0.0711], ["N", 0.5, 0.5, 0.0711], ["N", 0.6667, 0.8333, 0.0711], ["N", 0.5, 0.0, 0.0711], ["N", 0.6667, 0.3333, 0.0711], ["N", 0.8333, 0.6667, 0.0711], ["N", 0.8333, 0.1667, 0.0711], ["Ga", 0.0, 0.5, 0.1141], ["Ga", 0.1667, 0.8333, 0.1141], ["Ga", 0.0, 0.0, 0.1141], ["Ga", 0.1667, 0.3333, 0.1141], ["Ga", 0.3333, 0.6667, 0.1141], ["Ga", 0.3333, 0.1667, 0.1141], ["Ga", 0.5, 0.5, 0.1141], ["Ga", 0.6667, 0.8333, 0.1141], ["Ga", 0.5, 0.0, 0.1141], ["Ga", 0.6667, 0.3333, 0.1141], ["Ga", 0.8333, 0.6667, 0.1141], ["Ga", 0.8333, 0.1667, 0.1141], ["N", 0.1667, 0.6667, 0.1281], ["N", 0.3333, 1.0, 0.1281], ["N", 0.1667, 0.1667, 0.1281], ["N", 0.3333, 0.5, 0.1281], ["N", 0.5, 0.8333, 0.1281], ["N", 0.5, 0.3333, 0.1281], ["N", 0.6667, 0.6667, 0.1281], ["N", 0.8333, 1.0, 0.1281], ["N", 0.6667, 0.1667, 0.1281], ["N", 0.8333, 0.5, 0.1281], ["N", 0.0, 0.8333, 0.1281], ["N", 1.0, 0.3333, 0.1281], ["Ga", 0.1667, 0.6667, 0.1711], ["Ga", 0.3333, 1.0, 0.1711], ["Ga", 0.1667, 0.1667, 0.1711], ["Ga", 0.3333, 0.5, 0.1711], ["Ga", 0.5, 0.8333, 0.1711], ["Ga", 0.5, 0.3333, 0.1711], ["Ga", 0.6667, 0.6667, 0.1711], ["Ga", 0.8333, 1.0, 0.1711], ["Ga", 0.6667, 0.1667, 0.1711], ["Ga", 0.8333, 0.5, 0.1711], ["Ga", 0.0, 0.8333, 0.1711], ["Ga", 1.0, 0.3333, 0.1711], ["N", 0.0, 0.5, 0.1852], ["N", 0.1667, 0.8333, 0.1852], ["N", 0.0, 0.0, 0.1852], ["N", 0.1667, 0.3333, 0.1852], ["N", 0.3333, 0.6667, 0.1852], ["N", 0.3333, 0.1667, 0.1852], ["N", 0.5, 0.5, 0.1852], ["N", 0.6667, 0.8333, 0.1852], ["N", 0.5, 0.0, 0.1852], ["N", 0.6667, 0.3333, 0.1852], ["N", 0.8333, 0.6667, 0.1852], ["N", 0.8333, 0.1667, 0.1852], ["Ga", 0.0, 0.5, 0.2282], ["Ga", 0.1667, 0.8333, 0.2282], ["Ga", 0.0, 0.0, 0.2282], ["Ga", 0.1667, 0.3333, 0.2282], ["Ga", 0.3333, 0.6667, 0.2282], ["Ga", 0.3333, 0.1667, 0.2282], ["Ga", 0.5, 0.5, 0.2282], ["Ga", 0.6667, 0.8333, 0.2282], ["Ga", 0.5, 0.0, 0.2282], ["Ga", 0.6667, 0.3333, 0.2282], ["Ga", 0.8333, 0.6667, 0.2282], ["Ga", 0.8333, 0.1667, 0.2282], ["N", 0.1667, 0.6667, 0.2422], ["N", 0.3333, 1.0, 0.2422], ["N", 0.1667, 0.1667, 0.2422], ["N", 0.3333, 0.5, 0.2422], ["N", 0.5, 0.8333, 0.2422], ["N", 0.5, 0.3333, 0.2422], ["N", 0.6667, 0.6667, 0.2422], ["N", 0.8333, 1.0, 0.2422], ["N", 0.6667, 0.1667, 0.2422], ["N", 0.8333, 0.5, 0.2422], ["N", 0.0, 0.8333, 0.2422], ["N", 1.0, 0.3333, 0.2422], ["H", 0.3333, 1.0, 0.2646], ["H", 0.1667, 0.1667, 0.2646], ["H", 0.3333, 0.5, 0.2646], ["H", 0.5, 0.8333, 0.2646], ["H", 0.6667, 0.6667, 0.2646], ["H", 0.6667, 0.1667, 0.2646], ["H", 0.8333, 0.5, 0.2646], ["H", 0.0, 0.8333, 0.2646], ["H", 1.0, 0.3333, 0.2646], ["Al", 0.9338, 0.0071, 0.8089], ["O", 0.9026, 0.3031, 0.7669], ["Y", 0.3138, 0.7159, 0.8061], ["Y", 0.2067, 0.9611, 0.8102], ["O", 0.773, 0.9782, 0.7925], ["O", 0.9981, 0.5014, 0.6595], ["Al", 0.4922, 0.328, 0.6686], ["Al", 0.6656, 0.0196, 0.8175], ["Y", 0.3882, 0.5575, 0.7449], ["O", 0.036, 0.9627, 0.7853], ["O", 0.8499, 0.822, 0.8998], ["O", 0.4867, 0.6599, 0.8995], ["O", 0.4819, 0.0007, 0.6589], ["O", 0.7623, 0.1598, 0.7166], ["Y", 0.2563, 0.3243, 0.8039], ["O", 0.0154, 0.0311, 0.9652], ["Y", 0.5501, 0.3105, 0.8254], ["O", 0.9545, 0.5908, 0.9034], ["O", 0.0023, 0.0298, 0.6564], ["O", 0.5031, 0.5104, 0.9583], ["O", 0.1717, 0.8624, 0.6582], ["O", 0.3029, 0.6718, 0.6543], ["O", 0.6618, 0.836, 0.6563], ["O", 0.6737, 0.3174, 0.9582], ["O", 0.2316, 0.9956, 0.9088], ["O", 0.5923, 0.5365, 0.7304], ["Y", 0.1621, 0.1741, 0.8742], ["O", 0.0645, 0.1579, 0.8259], ["Al", 0.0194, 0.1725, 0.9466], ["O", 0.1328, 0.741, 0.8249], ["O", 0.3635, 0.3529, 0.7591], ["Y", 0.0202, 0.9017, 0.932], ["O", 0.3569, 0.9477, 0.8593], ["Y", 0.1361, 0.7656, 0.8728], ["O", 0.2692, 0.6505, 0.8557], ["Y", 0.3064, 0.4982, 0.9335], ["Y", 0.462, 0.4805, 0.8727], ["O", 0.6358, 0.3219, 0.6542], ["Al", 0.9249, 0.2261, 0.7354], ["O", 0.2418, 0.3903, 0.8537], ["Y", 0.6527, 0.7211, 0.8065], ["O", 0.5064, 0.7387, 0.7736], ["O", 0.0416, 0.5379, 0.9546], ["Al", 0.1655, 0.1626, 0.6692], ["O", 0.4801, 0.9943, 0.9605], ["Al", 0.1474, 0.4733, 0.8644], ["O", 0.9814, 0.4274, 0.8508], ["O", 0.2102, 0.4956, 0.7844], ["O", 0.7134, 0.383, 0.8642], ["Al", 0.378, 0.0797, 0.8831], ["O", 0.8357, 0.2952, 0.9043], ["O", 0.1726, 0.3195, 0.6579], ["Al", 0.2024, 0.7057, 0.9456], ["Al", 0.7316, 0.2715, 0.7765], ["Al", 0.7946, 0.5394, 0.8846], ["O", 0.2747, 0.7702, 0.9109], ["Al", 0.2712, 0.8147, 0.7415], ["O", 0.1621, 0.8558, 0.721], ["Y", 0.186, 0.4943, 0.6829], ["O", 0.3458, 0.1534, 0.96], ["O", 0.8787, 0.668, 0.8568], ["O", 0.7519, 0.3576, 0.8094], ["O", 0.2244, 0.639, 0.7371], ["O", 0.6205, 0.0933, 0.7869], ["Al", 0.9037, 0.8362, 0.8632], ["Y", 0.7899, 0.3242, 0.6838], ["Y", 0.8073, 0.5805, 0.7476], ["O", 0.075, 0.3815, 0.7248], ["O", 0.99, 0.5766, 0.7704], ["Y", 0.4495, 0.8161, 0.8767], ["O", 0.875, 0.1855, 0.9604], ["Y", 0.3283, 0.0199, 0.6898], ["O", 0.3229, 0.6682, 0.962], ["O", 0.832, 0.1811, 0.6567], ["O", 0.7203, 0.1256, 0.849], ["Y", 0.0397, 0.9606, 0.7363], ["O", 0.3366, 0.3478, 0.9085], ["O", 0.9322, 0.0753, 0.7298], ["O", 0.0296, 0.1156, 0.9116], ["O", 0.1616, 0.3261, 0.9613], ["O", 0.4058, 0.6, 0.6992], ["O", 0.5327, 0.845, 0.83], ["Y", 0.5059, 0.3338, 0.9332], ["O", 0.4008, 0.2319, 0.8664], ["Y", 0.6249, 0.9523, 0.7494], ["O", 0.4312, 0.9168, 0.7213], ["Y", 0.6835, 0.1435, 0.9382], ["O", 0.4947, 0.1218, 0.9129], ["Al", 0.0775, 0.4897, 0.7571], ["O", 0.8509, 0.7194, 0.958], ["O", 0.8747, 0.5075, 0.7102], ["Y", 0.6566, 0.6648, 0.6893], ["Y", 0.9169, 0.5708, 0.8153], ["O", 0.6705, 0.8687, 0.9582], ["O", 0.654, 0.8526, 0.7117], ["O", 0.5111, 0.4947, 0.8251], ["O", 0.8734, 0.7662, 0.7165], ["Al", 0.3467, 0.0104, 0.9412], ["Al", 0.8123, 0.295, 0.8637], ["O", 0.1837, 0.1044, 0.7032], ["Y", 0.6741, 0.7105, 0.9319], ["O", 0.4801, 0.2661, 0.7046], ["Al", 0.9757, 0.4551, 0.9185], ["O", 0.6393, 0.3402, 0.7568], ["O", 0.5121, 0.4874, 0.6573], ["O", 0.1281, 0.4618, 0.9036], ["O", 0.33, 0.1853, 0.6541], ["O", 0.8249, 0.8777, 0.8359], ["O", 0.299, 0.8712, 0.7783], ["O", 0.0879, 0.9432, 0.8583], ["O", 0.7877, 0.6486, 0.7922], ["O", 0.1872, 0.8501, 0.9594], ["Al", 0.5023, 0.3524, 0.7389], ["O", 0.6456, 0.5187, 0.9032], ["Y", 0.8257, 0.0195, 0.6841], ["Y", 0.475, 0.8187, 0.6812], ["Y", 0.9941, 0.6994, 0.6844], ["O", 0.3439, 0.1828, 0.8077], ["O", 0.8214, 0.6734, 0.6577]]}, "structure_after_r2scan": {"lattice_angstrom": [[9.567, 5.524, 0.0], [-9.567, 5.524, 0.0], [0.0, 0.0, 45.529]], "sites_fractional": [["Ga", 0.9986, 0.499, 0.6182], ["Ga", 0.1651, 0.8341, 0.6179], ["Ga", 0.994, 0.996, 0.6157], ["Ga", 0.165, 0.3297, 0.6165], ["Ga", 0.3255, 0.6652, 0.6149], ["Ga", 0.3306, 0.1635, 0.6123], ["Ga", 0.4988, 0.4979, 0.6168], ["Ga", 0.6626, 0.8301, 0.6155], ["Ga", 0.497, 0.9997, 0.6185], ["Ga", 0.6636, 0.3307, 0.6141], ["Ga", 0.8282, 0.6643, 0.6175], ["Ga", 0.8318, 0.166, 0.6164], ["N", 0.1593, 0.6661, 0.602], ["N", 0.3317, 0.9974, 0.6019], ["N", 0.1624, 0.1637, 0.6016], ["N", 0.3315, 0.4977, 0.603], ["N", 0.4962, 0.8327, 0.6026], ["N", 0.4971, 0.3323, 0.601], ["N", 0.6629, 0.6636, 0.6021], ["N", 0.8293, 0.9981, 0.602], ["N", 0.6638, 0.1631, 0.6022], ["N", 0.8321, 0.4987, 0.6028], ["N", 0.9964, 0.831, 0.6028], ["N", 0.0005, 0.3335, 0.6029], ["Ga", 0.1649, 0.6667, 0.5595], ["Ga", 0.3333, 0.9984, 0.5592], ["Ga", 0.1655, 0.1665, 0.5588], ["Ga", 0.3334, 0.4996, 0.5597], ["Ga", 0.4997, 0.8339, 0.5597], ["Ga", 0.5001, 0.3341, 0.5585], ["Ga", 0.6665, 0.6662, 0.5594], ["Ga", 0.8328, 0.9999, 0.5593], ["Ga", 0.6659, 0.1653, 0.5594], ["Ga", 0.8342, 0.5007, 0.5598], ["Ga", 0.9998, 0.8327, 0.5599], ["Ga", 0.0002, 0.3339, 0.5598], ["N", 0.0, 0.5, 0.5452], ["N", 0.1667, 0.8333, 0.5452], ["N", 0.0, 0.0, 0.5452], ["N", 0.1667, 0.3333, 0.5452], ["N", 0.3333, 0.6667, 0.5452], ["N", 0.3333, 0.1667, 0.5452], ["N", 0.5, 0.5, 0.5452], ["N", 0.6667, 0.8333, 0.5452], ["N", 0.5, 0.0, 0.5452], ["N", 0.6667, 0.3333, 0.5452], ["N", 0.8333, 0.6667, 0.5452], ["N", 0.8333, 0.1667, 0.5452], ["Ga", 0.0, 0.5, 0.5022], ["Ga", 0.1667, 0.8333, 0.5022], ["Ga", 0.0, 0.0, 0.5022], ["Ga", 0.1667, 0.3333, 0.5022], ["Ga", 0.3333, 0.6667, 0.5022], ["Ga", 0.3333, 0.1667, 0.5022], ["Ga", 0.5, 0.5, 0.5022], ["Ga", 0.6667, 0.8333, 0.5022], ["Ga", 0.5, 0.0, 0.5022], ["Ga", 0.6667, 0.3333, 0.5022], ["Ga", 0.8333, 0.6667, 0.5022], ["Ga", 0.8333, 0.1667, 0.5022], ["N", 0.1667, 0.6667, 0.4881], ["N", 0.3333, 1.0, 0.4881], ["N", 0.1667, 0.1667, 0.4881], ["N", 0.3333, 0.5, 0.4881], ["N", 0.5, 0.8333, 0.4881], ["N", 0.5, 0.3333, 0.4881], ["N", 0.6667, 0.6667, 0.4881], ["N", 0.8333, 1.0, 0.4881], ["N", 0.6667, 0.1667, 0.4881], ["N", 0.8333, 0.5, 0.4881], ["N", 0.0, 0.8333, 0.4881], ["N", 1.0, 0.3333, 0.4881], ["Ga", 0.1667, 0.6667, 0.4451], ["Ga", 0.3333, 1.0, 0.4451], ["Ga", 0.1667, 0.1667, 0.4451], ["Ga", 0.3333, 0.5, 0.4451], ["Ga", 0.5, 0.8333, 0.4451], ["Ga", 0.5, 0.3333, 0.4451], ["Ga", 0.6667, 0.6667, 0.4451], ["Ga", 0.8333, 1.0, 0.4451], ["Ga", 0.6667, 0.1667, 0.4451], ["Ga", 0.8333, 0.5, 0.4451], ["Ga", 0.0, 0.8333, 0.4451], ["Ga", 1.0, 0.3333, 0.4451], ["N", 0.0, 0.5, 0.4311], ["N", 0.1667, 0.8333, 0.4311], ["N", 0.0, 0.0, 0.4311], ["N", 0.1667, 0.3333, 0.4311], ["N", 0.3333, 0.6667, 0.4311], ["N", 0.3333, 0.1667, 0.4311], ["N", 0.5, 0.5, 0.4311], ["N", 0.6667, 0.8333, 0.4311], ["N", 0.5, 0.0, 0.4311], ["N", 0.6667, 0.3333, 0.4311], ["N", 0.8333, 0.6667, 0.4311], ["N", 0.8333, 0.1667, 0.4311], ["Ga", 0.0, 0.5, 0.3881], ["Ga", 0.1667, 0.8333, 0.3881], ["Ga", 0.0, 0.0, 0.3881], ["Ga", 0.1667, 0.3333, 0.3881], ["Ga", 0.3333, 0.6667, 0.3881], ["Ga", 0.3333, 0.1667, 0.3881], ["Ga", 0.5, 0.5, 0.3881], ["Ga", 0.6667, 0.8333, 0.3881], ["Ga", 0.5, 0.0, 0.3881], ["Ga", 0.6667, 0.3333, 0.3881], ["Ga", 0.8333, 0.6667, 0.3881], ["Ga", 0.8333, 0.1667, 0.3881], ["N", 0.1667, 0.6667, 0.374], ["N", 0.3333, 1.0, 0.374], ["N", 0.1667, 0.1667, 0.374], ["N", 0.3333, 0.5, 0.374], ["N", 0.5, 0.8333, 0.374], ["N", 0.5, 0.3333, 0.374], ["N", 0.6667, 0.6667, 0.374], ["N", 0.8333, 1.0, 0.374], ["N", 0.6667, 0.1667, 0.374], ["N", 0.8333, 0.5, 0.374], ["N", 0.0, 0.8333, 0.374], ["N", 1.0, 0.3333, 0.374], ["H", 0.3333, 1.0, 0.3516], ["H", 0.1667, 0.1667, 0.3516], ["H", 0.3333, 0.5, 0.3516], ["H", 0.5, 0.8333, 0.3516], ["H", 0.6667, 0.6667, 0.3516], ["H", 0.6667, 0.1667, 0.3516], ["H", 0.8333, 0.5, 0.3516], ["H", 0.0, 0.8333, 0.3516], ["H", 1.0, 0.3333, 0.3516], ["Ga", 0.0047, 0.5028, 0.9971], ["Ga", 0.1699, 0.8371, 0.0019], ["Ga", 0.0028, 0.0023, 0.0042], ["Ga", 0.1698, 0.334, 0.0014], ["Ga", 0.3378, 0.6689, 0.0018], ["Ga", 0.3348, 0.166, 0.0004], ["Ga", 0.5043, 0.5038, 0.9994], ["Ga", 0.6698, 0.8411, 0.9973], ["Ga", 0.4973, 0.996, 0.0008], ["Ga", 0.6714, 0.3323, 0.9984], ["Ga", 0.8368, 0.6736, 0.9972], ["Ga", 0.8424, 0.1689, 0.001], ["N", 0.167, 0.6675, 0.0138], ["N", 0.3348, 0.0011, 0.0154], ["N", 0.1729, 0.1704, 0.0157], ["N", 0.3371, 0.5008, 0.0142], ["N", 0.503, 0.8343, 0.0147], ["N", 0.5049, 0.3355, 0.0129], ["N", 0.6699, 0.6718, 0.0127], ["N", 0.8344, 0.0011, 0.0153], ["N", 0.6704, 0.165, 0.0131], ["N", 0.8377, 0.5037, 0.0113], ["N", 0.0028, 0.8336, 0.0146], ["N", 0.0044, 0.3399, 0.014], ["Ga", 0.166, 0.6661, 0.0569], ["Ga", 0.3336, 0.0003, 0.0576], ["Ga", 0.1683, 0.1677, 0.0578], ["Ga", 0.3343, 0.5, 0.0571], ["Ga", 0.5013, 0.8337, 0.0571], ["Ga", 0.501, 0.334, 0.0563], ["Ga", 0.6674, 0.6681, 0.0559], ["Ga", 0.8319, 0.9994, 0.0575], ["Ga", 0.6671, 0.1665, 0.0565], ["Ga", 0.8343, 0.501, 0.0555], ["Ga", 0.9997, 0.8323, 0.0573], ["Ga", 0.0005, 0.3349, 0.0569], ["N", 0.0, 0.5, 0.0711], ["N", 0.1667, 0.8333, 0.0711], ["N", 0.0, 0.0, 0.0711], ["N", 0.1667, 0.3333, 0.0711], ["N", 0.3333, 0.6667, 0.0711], ["N", 0.3333, 0.1667, 0.0711], ["N", 0.5, 0.5, 0.0711], ["N", 0.6667, 0.8333, 0.0711], ["N", 0.5, 0.0, 0.0711], ["N", 0.6667, 0.3333, 0.0711], ["N", 0.8333, 0.6667, 0.0711], ["N", 0.8333, 0.1667, 0.0711], ["Ga", 0.0, 0.5, 0.1141], ["Ga", 0.1667, 0.8333, 0.1141], ["Ga", 0.0, 0.0, 0.1141], ["Ga", 0.1667, 0.3333, 0.1141], ["Ga", 0.3333, 0.6667, 0.1141], ["Ga", 0.3333, 0.1667, 0.1141], ["Ga", 0.5, 0.5, 0.1141], ["Ga", 0.6667, 0.8333, 0.1141], ["Ga", 0.5, 0.0, 0.1141], ["Ga", 0.6667, 0.3333, 0.1141], ["Ga", 0.8333, 0.6667, 0.1141], ["Ga", 0.8333, 0.1667, 0.1141], ["N", 0.1667, 0.6667, 0.1281], ["N", 0.3333, 1.0, 0.1281], ["N", 0.1667, 0.1667, 0.1281], ["N", 0.3333, 0.5, 0.1281], ["N", 0.5, 0.8333, 0.1281], ["N", 0.5, 0.3333, 0.1281], ["N", 0.6667, 0.6667, 0.1281], ["N", 0.8333, 1.0, 0.1281], ["N", 0.6667, 0.1667, 0.1281], ["N", 0.8333, 0.5, 0.1281], ["N", 0.0, 0.8333, 0.1281], ["N", 1.0, 0.3333, 0.1281], ["Ga", 0.1667, 0.6667, 0.1711], ["Ga", 0.3333, 1.0, 0.1711], ["Ga", 0.1667, 0.1667, 0.1711], ["Ga", 0.3333, 0.5, 0.1711], ["Ga", 0.5, 0.8333, 0.1711], ["Ga", 0.5, 0.3333, 0.1711], ["Ga", 0.6667, 0.6667, 0.1711], ["Ga", 0.8333, 1.0, 0.1711], ["Ga", 0.6667, 0.1667, 0.1711], ["Ga", 0.8333, 0.5, 0.1711], ["Ga", 0.0, 0.8333, 0.1711], ["Ga", 1.0, 0.3333, 0.1711], ["N", 0.0, 0.5, 0.1852], ["N", 0.1667, 0.8333, 0.1852], ["N", 0.0, 0.0, 0.1852], ["N", 0.1667, 0.3333, 0.1852], ["N", 0.3333, 0.6667, 0.1852], ["N", 0.3333, 0.1667, 0.1852], ["N", 0.5, 0.5, 0.1852], ["N", 0.6667, 0.8333, 0.1852], ["N", 0.5, 0.0, 0.1852], ["N", 0.6667, 0.3333, 0.1852], ["N", 0.8333, 0.6667, 0.1852], ["N", 0.8333, 0.1667, 0.1852], ["Ga", 0.0, 0.5, 0.2282], ["Ga", 0.1667, 0.8333, 0.2282], ["Ga", 0.0, 0.0, 0.2282], ["Ga", 0.1667, 0.3333, 0.2282], ["Ga", 0.3333, 0.6667, 0.2282], ["Ga", 0.3333, 0.1667, 0.2282], ["Ga", 0.5, 0.5, 0.2282], ["Ga", 0.6667, 0.8333, 0.2282], ["Ga", 0.5, 0.0, 0.2282], ["Ga", 0.6667, 0.3333, 0.2282], ["Ga", 0.8333, 0.6667, 0.2282], ["Ga", 0.8333, 0.1667, 0.2282], ["N", 0.1667, 0.6667, 0.2422], ["N", 0.3333, 1.0, 0.2422], ["N", 0.1667, 0.1667, 0.2422], ["N", 0.3333, 0.5, 0.2422], ["N", 0.5, 0.8333, 0.2422], ["N", 0.5, 0.3333, 0.2422], ["N", 0.6667, 0.6667, 0.2422], ["N", 0.8333, 1.0, 0.2422], ["N", 0.6667, 0.1667, 0.2422], ["N", 0.8333, 0.5, 0.2422], ["N", 0.0, 0.8333, 0.2422], ["N", 1.0, 0.3333, 0.2422], ["H", 0.3333, 1.0, 0.2646], ["H", 0.1667, 0.1667, 0.2646], ["H", 0.3333, 0.5, 0.2646], ["H", 0.5, 0.8333, 0.2646], ["H", 0.6667, 0.6667, 0.2646], ["H", 0.6667, 0.1667, 0.2646], ["H", 0.8333, 0.5, 0.2646], ["H", 0.0, 0.8333, 0.2646], ["H", 1.0, 0.3333, 0.2646], ["Al", 0.9266, 0.9856, 0.8086], ["O", 0.8951, 0.2844, 0.7668], ["Y", 0.3042, 0.6952, 0.8058], ["Y", 0.2007, 0.943, 0.8102], ["O", 0.7663, 0.9591, 0.7924], ["O", 0.9943, 0.4914, 0.6594], ["Al", 0.4906, 0.316, 0.6687], ["Al", 0.6593, 0.0006, 0.8176], ["Y", 0.3811, 0.5375, 0.7446], ["O", 0.0267, 0.9382, 0.7851], ["O", 0.8453, 0.8098, 0.8996], ["O", 0.482, 0.6458, 0.8989], ["O", 0.4788, 0.9892, 0.6588], ["O", 0.7559, 0.1407, 0.7163], ["Y", 0.2522, 0.3072, 0.8038], ["O", 0.0131, 0.0245, 0.9649], ["Y", 0.5429, 0.2949, 0.8246], ["O", 0.9481, 0.5743, 0.9031], ["O", 0.0016, 0.0225, 0.6562], ["O", 0.5006, 0.5034, 0.9581], ["O", 0.1666, 0.8498, 0.6581], ["O", 0.2993, 0.6598, 0.6544], ["O", 0.6594, 0.8258, 0.6561], ["O", 0.6709, 0.3085, 0.9581], ["O", 0.2281, 0.9853, 0.909], ["O", 0.5875, 0.5175, 0.7301], ["Y", 0.1542, 0.1565, 0.8736], ["O", 0.0601, 0.1365, 0.825], ["Al", 0.0172, 0.1656, 0.9463], ["O", 0.1257, 0.7226, 0.8249], ["O", 0.3573, 0.334, 0.7584], ["Y", 0.0158, 0.8938, 0.9317], ["O", 0.3508, 0.933, 0.8596], ["Y", 0.1289, 0.7476, 0.8725], ["O", 0.2618, 0.6319, 0.8553], ["Y", 0.3042, 0.4903, 0.9328], ["Y", 0.4549, 0.4638, 0.8724], ["O", 0.6357, 0.3128, 0.6543], ["Al", 0.9167, 0.2054, 0.7357], ["O", 0.2326, 0.3713, 0.8536], ["Y", 0.6434, 0.7001, 0.8063], ["O", 0.4996, 0.7185, 0.7731], ["O", 0.0385, 0.5294, 0.9545], ["Al", 0.1642, 0.1538, 0.6696], ["O", 0.4761, 0.9878, 0.9607], ["Al", 0.1395, 0.4552, 0.8644], ["O", 0.974, 0.4089, 0.8504], ["O", 0.2046, 0.477, 0.7832], ["O", 0.7057, 0.366, 0.864], ["Al", 0.3727, 0.0665, 0.8831], ["O", 0.8292, 0.2814, 0.9041], ["O", 0.1714, 0.3117, 0.6583], ["Al", 0.1987, 0.6966, 0.9454], ["Al", 0.7245, 0.251, 0.7769], ["Al", 0.788, 0.5215, 0.8845], ["O", 0.267, 0.752, 0.9102], ["Al", 0.2638, 0.7944, 0.7408], ["O", 0.1578, 0.8394, 0.7203], ["Y", 0.1815, 0.4856, 0.6839], ["O", 0.3422, 0.1472, 0.9603], ["O", 0.8714, 0.6501, 0.8568], ["O", 0.745, 0.3351, 0.8099], ["O", 0.2133, 0.6177, 0.7352], ["O", 0.6133, 0.0728, 0.7868], ["Al", 0.8972, 0.8183, 0.8632], ["Y", 0.7868, 0.3092, 0.6841], ["Y", 0.8016, 0.5619, 0.748], ["O", 0.0651, 0.3598, 0.7242], ["O", 0.9839, 0.5574, 0.7708], ["Y", 0.4427, 0.8006, 0.8761], ["O", 0.8728, 0.18, 0.96], ["Y", 0.3238, 0.0053, 0.6896], ["O", 0.3198, 0.66, 0.9618], ["O", 0.8295, 0.1693, 0.6566], ["O", 0.7139, 0.1057, 0.8492], ["Y", 0.0357, 0.9434, 0.7363], ["O", 0.3334, 0.3362, 0.9086], ["O", 0.926, 0.0559, 0.7301], ["O", 0.0248, 0.1055, 0.9114], ["O", 0.1596, 0.3191, 0.961], ["O", 0.403, 0.5864, 0.6991], ["O", 0.5248, 0.8261, 0.8295], ["Y", 0.5033, 0.3255, 0.9334], ["O", 0.3915, 0.2152, 0.8654], ["Y", 0.6169, 0.9322, 0.7494], ["O", 0.4248, 0.897, 0.7213], ["Y", 0.6783, 0.1317, 0.9379], ["O", 0.4899, 0.1138, 0.913], ["Al", 0.0686, 0.4692, 0.7566], ["O", 0.8478, 0.7124, 0.9578], ["O", 0.8721, 0.4917, 0.7107], ["Y", 0.6535, 0.6515, 0.6898], ["Y", 0.9094, 0.5501, 0.8156], ["O", 0.6687, 0.8618, 0.9575], ["O", 0.6509, 0.8373, 0.7114], ["O", 0.4962, 0.4744, 0.8242], ["O", 0.8685, 0.7485, 0.7169], ["Al", 0.3428, 0.0049, 0.9416], ["Al", 0.8041, 0.2772, 0.8632], ["O", 0.1798, 0.0906, 0.7032], ["Y", 0.67, 0.6995, 0.9315], ["O", 0.4773, 0.2502, 0.7044], ["Al", 0.97, 0.4406, 0.9188], ["O", 0.6324, 0.3204, 0.7573], ["O", 0.5109, 0.4758, 0.6574], ["O", 0.1208, 0.4452, 0.9035], ["O", 0.3276, 0.1752, 0.6541], ["O", 0.8174, 0.8561, 0.8354], ["O", 0.2893, 0.8484, 0.7777], ["O", 0.0809, 0.9249, 0.8583], ["O", 0.7744, 0.6213, 0.7926], ["O", 0.1853, 0.8425, 0.9593], ["Al", 0.4975, 0.3344, 0.7389], ["O", 0.6408, 0.5063, 0.9028], ["Y", 0.8229, 0.0065, 0.684], ["Y", 0.4725, 0.8056, 0.681], ["Y", 0.9898, 0.6848, 0.6847], ["O", 0.3391, 0.1642, 0.8064], ["O", 0.8199, 0.6646, 0.6577]]}, "definitions": "The barrier for holes is the channel's valence edge less the insulator's, and that for electrons is the insulator's conduction edge less the channel's. By our own rule, the glass's valence edge passes over one filled level for every 20 anions, which in oxides usually puts it 0.2 to 0.7 eV under the highest, and with nitrogen can put it further. Its conduction edge passes over up to as many empty levels that are spread over fewer than ten atoms.", "run_times": ["r²SCAN and HSE06 on the channel's crystal (4 atoms): 11 s on 16 vCPUs (Intel Xeon).", "melt, quench and vibrations of the glass with PET-MAD, 6 runs (105 atoms): 1,989 to 2,184 s each on 4 vCPUs (AMD EPYC).", "r²SCAN relaxation of the glass in the DFT code, 6 runs (105 atoms): 94 to 702 s each on 16 vCPUs (AMD EPYC, Intel Xeon).", "levels of the glass in the DFT code, once with HSE06 and twice with dielectric-dependent PBE0, 6 runs (105 atoms): 182 to 399 s each on 16 vCPUs (AMD EPYC, Intel Xeon).", "melt and quench of the insulator on the channel with PET-MAD, 10 runs (287 atoms): 1,051 to 1,559 s each on 16 vCPUs (AMD EPYC).", "r²SCAN relaxation of the stack in the DFT code, 10 runs (377 atoms): 304 to 1,069 s each on 16 vCPUs (AMD EPYC, Intel Xeon)."]}